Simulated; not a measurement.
{"formula": "HfRhSb", "space_group": "F-43m", "property": "orbital make-up of the electronic states", "method": {"name": "r²SCAN, with Löwdin's projections of the states", "program": "our DFT code", "known_error": "In our tests on 61 crystals, our DFT code and VASP agreed within 0.05 eV on a centre and 1 point on a share nine times in ten, but another choice of orbitals often changes a share by 10 to 60% of itself, and typically moves a centre by 0.1 eV, or by 0.3 for an early metal's d and 0.7 for a metal's p."}, "notes": ["Our DFT code projects the states on free atoms' orbitals, made orthogonal by Löwdin's method, and our own script averages over energy, so counts and shares are approximate.", "A shell's centre is the mean energy of the middle 80% of its filled states, over all its element's atoms, and its marks are the means around their 10% and 90% points. Its count includes its share of the bonds, so a formally empty shell has one too.", "Energies are from the valence-band top, and states are counted down to −12 eV, or −17 for Hf 5d, Sb 5s and Sb 5p. A shell may have gaps between its marks, so its centre is a mean and needn't be a level. Weight in a distant band can pull a mark far out, and the centre too.", "The shares of the highest filled and the lowest empty state are means over any states that are degenerate with them. Those within 0.3 eV can differ, since a flatter band nearby can outweigh that state.", "The rest of the states lies in shells that aren't named, such as most elements' outer s, or in no orbital, as between the atoms. Most metals' empty p shells aren't projected on, so their neighbours' counts and shares take in part of that weight.", "These states are calculated without spin–orbit coupling, which would split Hf 5d and Sb 5p.", "The remaining notes are on the crystal's structure and ground state.", "The gap in r²SCAN is typically 20 to 30% too narrow, by our tests."], "caution": "The crystal's structure or ground state is in some doubt; see the notes after the results.", "values": {"filled_shells": {"Hf 5d": {"electrons_per_atom": 2.9, "centre_eV": -2.46, "lower_mark_eV": -6.4, "upper_mark_eV": -0.6}, "Rh 4d": {"electrons_per_atom": 8.4, "centre_eV": -2.97, "lower_mark_eV": -4.6, "upper_mark_eV": -1.4}, "Sb 5s": {"electrons_per_atom": 1.5, "centre_eV": -10.2, "lower_mark_eV": -10.8, "upper_mark_eV": -6.6}, "Sb 5p": {"electrons_per_atom": 3.6, "centre_eV": -3.57, "lower_mark_eV": -5.5, "upper_mark_eV": -0.9}}, "shares_within_0.3_eV_of_the_valence_band_top_percent": {"Hf 5d": 76, "Sb 5p": 13, "Rh 4d": 5, "the rest": 5}, "shares_within_0.3_eV_of_the_conduction_band_bottom_percent": {"Hf 5d": 47, "Rh 4d": 34, "Sb 5p": 14, "Sb 5s": 1, "the rest": 4}, "shares_of_the_highest_filled_state_percent": {"Hf 5d": 86, "Sb 5p": 8, "the rest": 6}, "shares_of_the_lowest_empty_state_percent": {"Hf 5d": 46, "Rh 4d": 39, "Sb 5p": 13, "the rest": 2}}, "structure": {"cell": {"a": 6.265}, "sites": [["Hf", "4a", 0, 0, 0], ["Rh", "4c", 0.25, 0.25, 0.25], ["Sb", "4b", 0.5, 0.5, 0.5]], "relaxed_in": "r²SCAN", "starting_structure": "a calculated one from the Open Quantum Materials Database"}, "ground_state": {"method": "r²SCAN", "program": "our DFT code", "energy_above_hull_meV_per_atom": 0, "magnetic_order": "none"}, "notes_on_the_results": {"notes": ["The remaining notes are on the crystal's structure and ground state.", "Learned potentials relaxed some other structures of this formula and put them higher, and DFT didn't calculate them, so one may still be lower."]}, "run_times": {"this_property": ["Our DFT code, r²SCAN single point with density of states (3 atoms, 7×7×7 k-mesh, 15×15×15 k-mesh for the density of states): 10 s on 4 vCPUs (AMD EPYC)."]}}